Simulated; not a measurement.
{"formula": "Tb4GaSbS9", "space_group": "Aea2", "property": "relaxed structure and ground state", "method": {"name": "optB86b-vdW", "program": "VASP 6.6.1", "in_general": "The crystal is relaxed with density functional theory in VASP, a plane-wave PAW code, using optB86b-vdW, a nonlocal van der Waals functional, with spin. DFT starts from a learned potential's guess (PET-MAD or PET-OMat) where that lies near the starting structure, and from the starting structure too where the guess goes far. A few collinear magnetic orders are tried wherever a moment survives, and the relaxation keeps the starting symmetry unless such an order lowers it. All this is at 0 K, for perfectly ordered crystals, without zero-point energy, spin–orbit coupling or a Hubbard U. VASP gives the energies, forces and stresses, and our own optimiser moves the atoms and the cell, with the stress corrected for the finite cutoff.", "caveats": ["Holding 4f in the core can leave false steps in formation energy against La and Lu, which keep it in the valence. We haven't measured them in optB86b-vdW. A frozen 4f shell overstates the lanthanides' contraction. In our r²SCAN tests against measured cells, insulators' volumes were typically 2% too large with Pr or Nd and 1 to 2% too small with Dy to Tm, against 0.5% too large with Y, La or Lu.", "Our PAW files hold the 4f electrons of Tb in the core, as those of a trivalent ion, so its 4f moments and levels are left out unless a method treats that shell by name."]}, "notes": ["Tb is calculated as trivalent, with its 4f electrons held in the core, so their moment and levels are left out.", "Holding 4f in the core can leave false steps in formation energy against La and Lu, which keep it in the valence. We haven't measured them in optB86b-vdW. A frozen 4f shell overstates the lanthanides' contraction. In our r²SCAN tests against measured cells, insulators' volumes were typically 2% too large with Pr or Nd and 1 to 2% too small with Dy to Tm, against 0.5% too large with Y, La or Lu."], "values": {"volume_Å3_per_atom": 21.72, "density_g_per_cm3": 5.69, "formation_energy_eV_per_atom": -1.671, "band_gap_eV": 2.14, "least_direct_gap_eV": 2.21, "magnetic_order_without_4f_moments": "none"}, "structure": {"cell": {"a": 13.493, "b": 13.785, "c": 14.011}, "sites": [["Tb", "8b", 0.1015, 0.1725, 0], ["Tb", "8b", 0.103, 0.1094, 0.4496], ["Tb", "8b", 0.1831, 0.1661, 0.7179], ["Tb", "8b", 0.1852, 0.3908, 0.4908], ["Ga", "8b", 0.0913, 0.3951, 0.2272], ["Sb", "8b", 0.1135, 0.4181, 0.759], ["S", "4a", 0, 0, 0.0078], ["S", "4a", 0, 0, 0.6316], ["S", "8b", 0.0104, 0.1967, 0.8216], ["S", "8b", 0.0672, 0.253, 0.5759], ["S", "8b", 0.0817, 0.0955, 0.2512], ["S", "8b", 0.1003, 0.4081, 0.9356], ["S", "8b", 0.1915, 0.3012, 0.1313], ["S", "8b", 0.1971, 0.4898, 0.3168], ["S", "8b", 0.2436, 0.2339, 0.3849], ["S", "8b", 0.2482, 0.0571, 0.0709]], "relaxed_in": "optB86b-vdW", "starting_structure": "a measured one from the Crystallography Open Database", "before_relaxation": {"space_group": "Aea2", "cell": {"a": 13.53, "b": 13.85, "c": 14.05}, "sites": [["Tb", "8b", 0.1008, 0.1716, 0], ["Tb", "8b", 0.1036, 0.1113, 0.4472], ["Tb", "8b", 0.1824, 0.1658, 0.7167], ["Tb", "8b", 0.1864, 0.3908, 0.4897], ["Ga", "8b", 0.0919, 0.3949, 0.2266], ["Sb", "8b", 0.1129, 0.4203, 0.7594], ["S", "4a", 0, 0, 0.0079], ["S", "4a", 0, 0, 0.6345], ["S", "8b", 0.0088, 0.1957, 0.8211], ["S", "8b", 0.0681, 0.2531, 0.5738], ["S", "8b", 0.0814, 0.0941, 0.2491], ["S", "8b", 0.0994, 0.4105, 0.9327], ["S", "8b", 0.1901, 0.3014, 0.1312], ["S", "8b", 0.1971, 0.4887, 0.3149], ["S", "8b", 0.2458, 0.2342, 0.3837], ["S", "8b", 0.2489, 0.0573, 0.0688]]}}, "measured": ["Measured at an unlisted temperature: a = 13.530 Å, b = 13.850 Å and c = 14.050 Å (Chen et al., Journal of the American Chemical Society, 2011; COD 4105842). The relaxed volume is 1.0% smaller. In the measured cell, the relaxed fractional coordinates put every atom within 0.06 Å of its measured place."], "notes_on_the_results": {"notes": ["Relaxed Tb₄GaSbS₉: space group Aea2, 60 atoms in the primitive cell, 21.72 Å³ per atom, 5.69 g/cm³", "Neighbours: Tb1 has 7 S (6 at 2.71 to 2.83 and 1 at 3.37 Å) [1 more S at 3.69 Å]. Tb2 has 9 S (6 at 2.70 to 2.80 and 3 at 3.27 to 3.67 Å). Tb3 has 8 S (6 at 2.71 to 2.80 and 2 at 3.35 to 3.58 Å). Tb4 has 7 S at 2.69 to 3.01 Å [1 more S at 3.75 Å]. Ga has 4 S at 2.29 to 2.32 Å [GaS₄ tetrahedron, angles 106 to 112°]. Sb has 4 S (2 at 2.49, 1 at 2.64 and 1 at 2.86 Å) [SbS₄, all to one side, with angles of 79 to 158°]. S1 has 4 Tb (2 at 2.75 and 2 at 2.93 Å). S2 has 2 Ga at 2.32 Å (110° apart) and 4 Tb (2 at 3.27 and 2 at 3.58 Å). S3 has 1 Ga at 2.29 Å and 3 Tb (1 at 2.78, 1 at 2.81 and 1 at 3.56 Å). S4 and S9 have 4 Tb at 2.70 to 2.80 Å. S5 has 2 Sb at 2.49 and 2.64 Å and 2 Tb at 2.80 and 3.35 Å. S6 has 1 Sb at 2.49 Å and 4 Tb (3 at 2.76 to 3.01 and 1 at 3.37 Å). S7 has 1 Ga at 2.30 Å and 3 Tb (1 at 2.79, 1 at 2.83 and 1 at 2.86 Å). S8 has 1 Ga at 2.31 Å, 2 Tb at 2.80 Å and 1 Sb at 2.86 Å. S10 has 4 Tb (1 at 2.69, 1 at 2.71 and 2 at 2.73 Å). The shortest Tb–Sb distance is 3.64 Å, Ga–Ga 3.80 Å, Tb–Ga 3.80 Å, Sb–Sb 3.80 Å and Tb–Tb 3.97 Å.", "Formation energy: −1.671 eV per atom, from hcp Tb (space group P6_3/mmc), α-Ga (space group Cmce), rhombohedral Sb (space group R-3m) and orthorhombic S₈ (space group Fddd).", "Magnetism: no moments survive from a start with parallel spins. Tb's 4f moment is left out, since its 4f electrons are held in the core.", "Band gap (optB86b-vdW): 2.14 eV, indirect, from a point near k = (0.33, 0, 0) to the zone-boundary point k = (0, 0, 1). The least direct gap is 2.21 eV, at a point near k = (0.33, 0, 0). Here k is in the reciprocal axes of the conventional cell."]}, "run_times": {"this_calculation": ["The learned potential PET-OMat, first guess at the structure, which DFT may not use (60 atoms): 9 s on 4 vCPUs (AMD EPYC).", "VASP, optB86b-vdW single point, 2 runs (60 atoms): 5.1 min (4 k-points, spin-polarised, light settings) and 13 min (3×3×3 k-mesh) on 32 vCPUs (AMD EPYC).", "The learned potential PET-OMat, finite-difference Hessian to precondition DFT's relaxation (60 atoms): 18 s on 4 vCPUs (Intel Xeon).", "VASP, optB86b-vdW relaxation (60 atoms, 4 k-points, 5 steps): 16 min on 32 vCPUs (Intel Xeon).", "VASP, optB86b-vdW single point with band energies (60 atoms, 8 k-points, bands at 73 k-points): 65 min on 32 vCPUs (Intel Xeon).", "Together these used 53 vCPU-hours."]}}